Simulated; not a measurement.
{"formula": "ZnTiF6", "space_group": "R-3", "property": "infrared spectrum", "method": {"name": "r²SCAN, from the harmonic vibrations at Γ and the Born charges", "program": "our DFT code", "known_error": "In our tests of r²SCAN on 200 measured infrared and Raman lines of 41 crystals, half of the frequencies were within 1.6% and nine in ten within 7%, soft ones worst, but no intensity was compared with a measurement."}, "notes": ["By symmetry, the optical modes are 3Ag + 3Eg, seen in Raman spectra alone; and 4Au + 4Eu, seen in infrared spectra alone.", "Only a few kinds of bond are examined in naming a mode's motion, so it may also stretch others.", "The lines are at their harmonic, transverse frequencies. Stability away from Γ wasn't calculated. Intensities are areas, averaged over directions and for a mole of the formula as it's written. A relative one has the largest as 100, and is null where symmetry forbids the line. Brackets give the direction of the field that is absorbed. Only the main shares of the kinetic energy are given.", "The remaining notes are on the crystal's structure and ground state.", "The gap of a halide in r²SCAN is typically 25 to 35% too narrow, by our tests."], "structure": {"cell": {"a": 5.147, "c": 13.513}, "sites": [["Zn", "3a", 0, 0, 0], ["Ti", "3b", 0, 0, 0.5], ["F", "18f", 0.0135, 0.4004, 0.2468]], "relaxed_in": "r²SCAN", "starting_structure": "a calculated one from the Materials Project"}, "values": {"infrared_active_lines": 8, "strongest_line_cm-1": 542, "its_intensity_km_per_mol": 1822, "total_intensity_km_per_mol": 3768, "highest_polar_longitudinal_frequency_cm-1": 716, "lines": [{"frequency_cm-1": 102, "symmetry": "Eg", "relative_intensity": null, "raman_active": true, "kinetic_energy": "F 100%"}, {"frequency_cm-1": 151, "symmetry": "Eu (⊥ c)", "relative_intensity": 8, "raman_active": false, "kinetic_energy": "F 80%, Zn 20%"}, {"frequency_cm-1": 154, "symmetry": "Au (∥ c)", "relative_intensity": 9, "raman_active": false, "kinetic_energy": "F 60%, Zn 40%"}, {"frequency_cm-1": 183, "symmetry": "Ag", "relative_intensity": null, "raman_active": true, "kinetic_energy": "F 100%"}, {"frequency_cm-1": 186, "symmetry": "Eu (⊥ c)", "relative_intensity": 18, "raman_active": false, "kinetic_energy": "F 57%, Zn 33%"}, {"frequency_cm-1": 213, "symmetry": "Au (∥ c)", "relative_intensity": 9, "raman_active": false, "kinetic_energy": "F 83%"}, {"frequency_cm-1": 285, "symmetry": "Ag", "relative_intensity": null, "raman_active": true, "kinetic_energy": "F 100%"}, {"frequency_cm-1": 298, "symmetry": "Eg", "relative_intensity": null, "raman_active": true, "kinetic_energy": "F 100%"}, {"frequency_cm-1": 337, "symmetry": "Au (∥ c)", "relative_intensity": 0, "raman_active": false, "kinetic_energy": "F 46%, Ti 32%, Zn 23%"}, {"frequency_cm-1": 340, "symmetry": "Eu (⊥ c)", "relative_intensity": 9, "raman_active": false, "kinetic_energy": "F 47%, Ti 34%, Zn 19%"}, {"frequency_cm-1": 456, "symmetry": "Eg", "relative_intensity": null, "raman_active": true, "kinetic_energy": "F 100%", "motion": "stretches Ti–F"}, {"frequency_cm-1": 542, "symmetry": "Eu (⊥ c)", "relative_intensity": 100, "raman_active": false, "kinetic_energy": "F 65%, Ti 35%", "motion": "stretches Ti–F"}, {"frequency_cm-1": 547, "symmetry": "Au (∥ c)", "relative_intensity": 54, "raman_active": false, "kinetic_energy": "F 61%, Ti 38%", "motion": "stretches Ti–F"}, {"frequency_cm-1": 656, "symmetry": "Ag", "relative_intensity": null, "raman_active": true, "kinetic_energy": "F 100%", "motion": "stretches Ti–F"}]}, "ground_state": {"method": "r²SCAN", "program": "our DFT code", "energy_above_hull_meV_per_atom": 0, "magnetic_order": "none"}, "notes_on_the_results": {"notes": ["The Born charges, as means over directions and each element's atoms, are 2.66 for Zn, 4.76 for Ti and −1.24 for F. A line's dipole needn't follow from the mean Born charges, since their principal values run from −2.42 to −0.62 for F.", "The remaining notes are on the crystal's structure and ground state.", "An estimate puts this formula's other structure higher. It rests on a stored DFT result in ABINIT's r²SCAN, shifted by a fit to the scale of our DFT code's r²SCAN. Only the shift depends on a structure that a learned potential relaxed."]}, "run_times": {"this_property": ["Our DFT code, r²SCAN DFPT Γ-point phonons, permittivity and Born charges with their ground state (8 atoms, 98 k-points, further k-points of its own for the field's response): 15 s on 16 vCPUs (AMD EPYC)."]}}